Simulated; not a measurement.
{"formula": "KOsH2Cl8", "space_group": "P-1", "property": "magnetic ordering temperature, exchange couplings and magnons", "method": {"name": "r²SCAN+rVV10 fit to collinear orders' energies, with a classical Monte Carlo", "program": "The DFT code and UppASD 6.0.2", "known_error": "On insulators in our tests, it came within a quarter of the measured ordering temperature for 8 of 17, and was mostly too high."}, "notes": ["The couplings are from the energies of collinear orders, with the relaxed crystal held. 14 runs were made, in cells of up to 24 atoms. The k-meshes have 20 to 27 points.", "The magnons are from linear spin-wave theory without anisotropy.", "The Curie–Weiss temperature is much rougher than an ordering temperature, and can have the wrong sign where couplings compete.", "A coupling's neighbours are the number of such pairs that an atom of its first site has, on average.", "With the same couplings, quantum spins S would have mean-field and Curie–Weiss temperatures (S + 1)/S times as large as these classical ones.", "The values leave out spin–orbit coupling.", "The remaining notes are on the crystal's structure and ground state.", "Without a U, the gap in r²SCAN+rVV10 of a compound with moments on an open d shell can be several times too narrow.", "With spin–orbit coupling a gap in r²SCAN+rVV10 is usually too narrow, so it needn't be nearer the real one than the gap without.", "The magnetic orders were compared without spin–orbit coupling, which is strong on Os, and can change which is lowest.", "r²SCAN+rVV10 can choose the wrong magnetic order, or give one to a crystal that really has none."], "caution": "Some of these results are doubtful; see the notes after them.", "values": {"neel_temperature_K": 45, "mean_field_temperature_K": 69, "curie_weiss_temperature_K": -69, "model_keeps_the_order": true, "magnon_bandwidth_meV": 12, "fastest_magnon_speed_km_per_s": 8.6, "slowest_magnon_speed_km_per_s": 4.3, "mean_spins_with_what_they_induce_μB": {"Os": 3.0}, "chief_couplings": [{"pair": "Os–Os", "distance_Å": 6.13, "neighbours": 2, "spins": "opposed", "J_meV": -5.17}, {"pair": "Os–Os", "distance_Å": 6.29, "neighbours": 2, "spins": "opposed", "J_meV": -2.79}, {"pair": "Os–Os", "distance_Å": 7.31, "neighbours": 2, "spins": "opposed", "J_meV": -1.0}]}, "structure": {"cell": {"a": 6.13, "b": 7.307, "c": 6.286, "alpha": 86.89, "beta": 97.17, "gamma": 101.49}, "sites": [["K", "1a", 0, 0, 0], ["Os", "1e", 0.5, 0.5, 0], ["H", "2i", 0.3692, 0.8068, 0.6025], ["Cl", "2i", 0.2026, 0.8955, 0.5595], ["Cl", "2i", 0.1542, 0.4308, 0.8033], ["Cl", "2i", 0.4181, 0.7707, 0.1121], ["Cl", "2i", 0.3528, 0.3361, 0.2939]], "relaxed_in": "r²SCAN+rVV10", "starting_structure": "a calculated one from the Alexandria database"}, "ground_state": {"method": "r²SCAN+rVV10", "program": "dft", "energy_above_hull_meV_per_atom": 12, "magnetic_order": "antiferromagnetic"}, "notes_on_the_results": {"notes": ["They are fitted to E = −Σ J e·e over pairs of unit vectors, so a positive J favours parallel spins. There are 6 couplings, out to 9.4 Å, which take in those of longer bonds. Of the couplings, 3 are too small to tell from none, and taken as none. The fit has no separate term for one bond within that reach, at 9.31 Å, so its coupling is either missing or taken in by others. The fit misses the energies by 0.29 meV per spin, where those energies span 18 meV per spin. So large a misfit could hide weak couplings that matter, so the results are rough.", "All of one atom's couplings add up to: Os +17.9 meV. In such a sum each counts as positive where it favours this order. In the model, parallel spins lie 18 meV per spin above this order, with the structure held.", "In the model this order is stable against every small turn, so no spiral, canting or other order lies lower.", "The remaining notes are on the crystal's structure and ground state.", "The crystal's relaxation moved far from the starting structure.", "The crystal's strongest bonds, judged by their lengths, formed layers before its relaxation, and now form a three-dimensional network."]}, "run_times": {"this_property": ["r²SCAN+rVV10 single point, 14 runs (24 atoms, spin-polarised): from 4 s (3×3×3 k-mesh) to 20 s (24 k-points) on 16 vCPUs, summing to 3.0 min.", "UppASD, classical Heisenberg Monte Carlo temperature scan with the model's ground state and spin waves (2 spins and 6 couplings per cell, supercells of some thousands of spins): 13 s on 16 vCPUs (AMD EPYC).", "Together these used 52 vCPU-minutes."]}}